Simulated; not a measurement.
{"formula": "Rb2Ni3S4", "space_group": "P6_3/mmc", "property": "electric field gradients and quadrupole couplings", "method": {"name": "r²SCAN", "program": "our DFT code", "known_error": "In our tests on 74 crystals, 83 quadrupole couplings of various elements lay typically 10% from the measured ones, and within 25% four times in five, though small ones can be far off."}, "notes": ["The gradients are for atoms at rest. Vzz is the tensor's principal value of largest size. A coupling is the size of eQVzz/h, for the isotope's tabulated quadrupole moment Q (Stone, IAEA, INDC(NDS)-0833, 2021). A site's number counts its element's sites in the structure's order.", "The gradient at Ni is less sure than the known error says. In our repeats of gradients over 0.3 × 10²¹ V/m² that passed our other checks, our DFT code's and VASP's sizes differed by over a quarter at 17 of 48 sites of Ni and 12 of 44 of Ir, against 4% of all others."], "structure": {"cell": {"a": 5.794, "c": 14.404}, "sites": [["Rb", "4f", "1/3", "2/3", 0.0943], ["Ni", "6h", 0.8336, 0.6672, 0.25], ["S", "4e", 0, 0, 0.151], ["S", "4f", "1/3", "2/3", 0.65]], "relaxed_in": "r²SCAN", "starting_structure": "a guess, made by putting other elements into another crystal's structure, and relaxing or resizing it with learned potentials"}, "values": {"sites": {"Rb": {"Vzz_1e21_V_per_m2": 1.2, "asymmetry": 0.0, "Vzz_axis": "along c (towards a neighbouring S)", "isotope": "87Rb", "quadrupole_coupling_size_MHz": 3.87, "highest_NQR_line_MHz": 1.94}, "Ni": {"Vzz_1e21_V_per_m2": -11.6, "asymmetry": 0.48, "isotope": "61Ni", "quadrupole_coupling_size_MHz": 45.2, "highest_NQR_line_MHz": 23.5}, "S1": {"Vzz_1e21_V_per_m2": -2.17, "asymmetry": 0.0, "isotope": "33S", "quadrupole_coupling_size_MHz": 3.65, "highest_NQR_line_MHz": 1.82}, "S2": {"Vzz_1e21_V_per_m2": -1.84, "asymmetry": 0.0, "isotope": "33S", "quadrupole_coupling_size_MHz": 3.08, "highest_NQR_line_MHz": 1.54}}}, "ground_state": {"method": "r²SCAN", "program": "our DFT code", "energy_above_hull_meV_per_atom": 0, "magnetic_order": "none"}, "notes_on_the_results": {"notes": ["The remaining notes are on the crystal's structure and ground state.", "At its size, the gap in r²SCAN is typically 20 to 40% too narrow, by our tests, and can be under half the real one."]}, "run_times": {"this_property": ["Our DFT code, r²SCAN single point with electric field gradients (18 atoms, 147 k-points): 28 s on 4 vCPUs (Intel Xeon)."]}}